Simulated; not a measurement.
{"material": "amorphous SiO₂/largely crystalline HfO₂ with an oxide layer of 75% Na and 25% In", "family": "dipole layers between amorphous silica and largely crystalline hafnia", "design": {"dopant": "In", "codopant": "Na", "share": 75}, "added_cations_1e14_per_cm2": {"In": 1.81, "Na": 5.44}, "method": "Learned potentials made this structure. NEP89 quenched the two films, and PET-MAD relaxed them, and then, with every mass set to 25 u, melted the middle of the stack at 5000 K, held it at 3200 K for 4.5 ps, cooled it to 1400 K in 9 ps and then to 100 K, and relaxed it. r²SCAN at 500 eV (PAW, Γ point, dipole correction) then relaxed it for up to 12 steps, towards 0.12 eV/Å. Atoms tagged 0 stayed where the potentials put them, and those tagged 2 moved as one body. The undoped stacks' and crystalline oxides' values were calculated beforehand in the DFT code, with the same PAW files. A threshold shift is the vacuum step of a blank, which is the same stack with a layer of HfO₂, less this stack's.", "check_against_measurements": "This method missed its check: for six elements, differences between mean shifts were 0.32 V off, where 0.25 was allowed and predicting no change gives 0.44. That supports a large change's direction, and not its size. The other quantities are unchecked. No measured shift was compared for In. No measured shift was compared for Na.", "limits": "There is no silicon channel, gate metal or fixed charge, and the layer was put at the interface by hand. The potentials have no explicit long-range electrostatics. PET-MAD's energies favour large dipoles more than r²SCAN's do, so it probably exaggerates differences between layers. The slab's free faces can set its gap. The melt's height is fixed by an assumed volume for each oxide, which the added thickness mostly repeats.", "note": "This is one small glass. Its step scatters from glass to glass by 0.6 to 1.2 V, depending on the layer, so only the mean of many is a prediction. A state's shares are as the DFT code divides it among the atoms, and another division would give other shares.", "zero_of_the_shifts": "The blank only adds HfO₂ to HfO₂, which should shift nothing, yet its vacuum step lies 0.26 ± 0.05 V from that of the stack with no layer, for an unknown cause. So the zero of these shifts is unsure by about that much, and those from the blank were mostly more negative than the measured ones.", "threshold_shift_of_all_cells_V": {"mean": -1.382, "standard_error": 0.087, "cells": 126, "mean_from_the_stack_with_no_layer": -1.115}, "r2SCAN": {"vacuum_step_hafnia_less_silica_eV": -1.142, "slab_gap_eV": 3.805, "highest_filled_state_shares": {"Si": 0.01, "O": 0.93, "Hf": 0.02, "Na": 0.01, "In": 0.03}, "lowest_empty_state_shares": {"Si": 0.07, "O": 0.57, "Hf": 0.04, "Na": 0.08, "In": 0.24}, "threshold_shift_V": -0.552, "largest_force_left_eV_per_angstrom": 0.078, "dopants": {"In": {"effective_coordination_number": 4.13, "oxygen_bond_angstrom": 2.103, "share_of_its_oxygens_on_Si": 0.62, "share_of_its_oxygens_on_Hf": 0.38}, "Na": {"effective_coordination_number": 3.59, "oxygen_bond_angstrom": 2.341, "share_of_its_oxygens_on_Si": 0.6, "share_of_its_oxygens_on_Hf": 0.45}}, "Si_O_Si_bridges": 42, "oxygens_on_one_Si": 12, "O_O_bonds": 0}, "structure_from_the_learned_potentials": {"cell_angstrom": [10.5, 10.5, 29.0], "elements": "Si O O O O O Si O O O O O Si Si O Si O O O Si O O O Si O Si Si Si O O Si Si O Si Si Si O O O Si Si O Si O O Si O O O O O Si O Si O O O O Si O Si O Si O O O O O O O O O O O O O O O Hf Hf O O O O O Hf Hf Hf Hf O O O O O O O Hf O Hf Hf O Hf O Hf Hf O O O O O Hf O O O O O O Hf O O O Hf O O Hf Hf O Hf O O Hf O Hf Hf O Hf O O O O O O Hf Hf Na In Na O In Na O Na Na O Na O O O", "tags": "11011111001111111000010010000111011000100000100000101010101000101110011111122212122121211121221121222221222111211212211212111112221221221112221111111111111111", "positions_angstrom": [[10.331, 0.853, 11.605], [1.338, 6.152, 13.0], [5.498, 1.942, 8.031], [5.077, 7.747, 12.057], [8.828, 1.361, 12.197], [3.534, 8.241, 9.975], [2.608, 6.964, 9.591], [2.123, 0.996, 16.119], [8.62, 5.064, 6.932], [3.021, 6.167, 8.238], [3.749, 1.785, 12.743], [8.14, 3.857, 11.555], [4.865, 8.684, 10.779], [7.58, 2.483, 12.236], [3.93, 5.523, 12.963], [10.218, 6.772, 16.116], [6.144, 5.501, 11.377], [2.45, 4.68, 6.029], [6.457, 4.384, 8.261], [3.416, 8.642, 6.493], [3.221, 0.674, 7.671], [8.137, 5.764, 9.567], [1.993, 8.897, 7.289], [6.089, 3.212, 7.209], [2.35, 8.824, 16.164], [8.752, 9.887, 7.554], [2.376, 6.126, 6.723], [6.188, 8.374, 8.044], [5.011, 3.895, 6.206], [3.875, 1.702, 10.153], [2.462, 5.35, 12.24], [4.704, 1.294, 11.491], [9.232, 0.253, 6.254], [7.77, 5.439, 11.15], [1.039, 2.129, 15.614], [0.744, 7.982, 7.815], [3.233, 3.182, 8.024], [9.786, 8.64, 7.726], [1.092, 7.556, 9.357], [7.53, 5.58, 8.048], [8.826, 3.444, 6.833], [0.48, 1.343, 7.872], [0.002, 1.269, 6.312], [3.533, 9.895, 5.462], [2.658, 5.876, 10.727], [3.462, 3.5, 6.425], [7.404, 2.807, 6.362], [4.726, 8.61, 7.426], [8.807, 0.345, 8.873], [3.287, 2.171, 5.518], [6.202, 6.288, 13.967], [3.953, 1.818, 8.573], [1.114, 1.305, 12.51], [2.821, 0.724, 6.065], [2.146, 3.761, 12.021], [9.991, 2.781, 5.905], [6.208, 1.916, 11.486], [9.069, 2.975, 8.375], [5.371, 6.227, 12.624], [6.768, 6.92, 7.626], [9.789, 1.638, 8.932], [0.836, 6.633, 6.885], [2.216, 2.412, 12.886], [7.237, 9.408, 7.38], [4.836, 10.18, 11.392], [10.441, 1.895, 10.347], [9.178, 6.014, 15.155], [3.229, 7.18, 5.812], [1.272, 0.677, 5.551], [8.574, 6.459, 12.099], [7.297, 2.482, 13.801], [6.107, 8.604, 9.677], [10.378, 8.278, 15.468], [9.008, 5.252, 19.927], [8.898, 1.638, 19.796], [10.104, 5.245, 23.488], [2.047, 5.251, 23.528], [7.615, 3.502, 21.72], [2.43, 1.73, 18.111], [0.899, 10.495, 23.108], [7.308, 1.086, 16.167], [10.141, 3.494, 21.531], [2.048, 8.744, 23.528], [9.502, 10.228, 17.544], [4.848, 5.257, 23.469], [10.218, 0.123, 19.426], [3.479, 8.749, 21.993], [10.007, 3.478, 19.284], [2.402, 5.488, 18.024], [4.095, 8.776, 19.82], [4.85, 1.756, 23.471], [1.586, 7.432, 18.84], [10.141, 6.996, 21.532], [4.89, 7.001, 21.511], [9.438, 7.062, 17.587], [8.735, 3.381, 17.828], [8.732, 5.252, 22.016], [0.901, 1.882, 19.419], [8.731, 1.752, 22.015], [0.899, 6.997, 23.11], [7.617, 7.004, 21.72], [6.14, 0.005, 23.103], [4.849, 8.754, 23.467], [2.958, 8.743, 18.02], [0.9, 3.496, 23.11], [2.361, 10.497, 21.71], [4.889, 3.5, 21.515], [5.901, 3.117, 17.47], [1.392, 10.132, 18.304], [7.328, 8.302, 16.036], [6.141, 3.503, 23.103], [6.844, 10.338, 18.499], [8.087, 9.366, 13.408], [7.289, 5.254, 23.532], [3.643, 1.76, 19.841], [2.363, 3.5, 21.713], [10.104, 8.753, 23.487], [7.917, 8.782, 17.741], [6.175, 1.943, 19.683], [2.051, 1.746, 23.527], [6.781, 7.668, 18.872], [6.141, 7.004, 23.1], [6.15, 5.105, 19.305], [0.846, 5.004, 19.129], [5.166, 6.79, 19.444], [0.661, 9.917, 16.278], [1.761, 2.92, 14.386], [3.48, 1.749, 21.996], [7.292, 1.756, 23.538], [7.613, 0.006, 21.721], [4.963, 3.541, 19.243], [7.289, 8.756, 23.533], [3.479, 5.252, 21.995], [5.149, 0.2, 19.47], [2.36, 6.999, 21.708], [8.731, 8.755, 22.014], [9.329, 8.735, 19.796], [1.159, 6.046, 16.426], [3.596, 5.284, 19.843], [4.888, 0.002, 21.514], [10.109, 1.746, 23.484], [10.139, 10.493, 21.529], [10.25, 6.819, 19.455], [7.399, 1.889, 17.932], [2.493, 7.075, 14.742], [8.209, 0.586, 14.458], [7.549, 5.292, 17.446], [0.861, 2.928, 16.991], [7.873, 7.475, 14.202], [9.949, 4.924, 13.345], [3.912, 0.135, 17.9], [0.084, 7.698, 11.745], [8.051, 9.451, 11.169], [10.346, 1.062, 15.151], [5.64, 2.575, 15.293], [3.278, 3.604, 17.885], [3.943, 6.904, 17.747], [10.273, 9.829, 11.299]]}, "structure_after_r2SCAN": {"cell_angstrom": [10.5, 10.5, 29.0], "elements": "Si O O O O O Si O O O O O Si Si O Si O O O Si O O O Si O Si Si Si O O Si Si O Si Si Si O O O Si Si O Si O O Si O O O O O Si O Si O O O O Si O Si O Si O O O O O O O O O O O O O O O Hf Hf O O O O O Hf Hf Hf Hf O O O O O O O Hf O Hf Hf O Hf O Hf Hf O O O O O Hf O O O O O O Hf O O O Hf O O Hf Hf O Hf O O Hf O Hf Hf O Hf O O O O O O Hf Hf Na In Na O In Na O Na Na O Na O O O", "tags": "11011111001111111000010010000111011000100000100000101010101000101110011111122212122121211121221121222221222111211212211212111112221221221112221111111111111111", "positions_angstrom": [[10.324, 0.718, 11.546], [1.346, 6.038, 13.063], [5.498, 1.942, 8.031], [5.218, 7.654, 12.059], [8.78, 1.125, 12.087], [3.528, 8.058, 10.083], [2.547, 6.854, 9.624], [2.164, 0.54, 16.208], [8.62, 5.064, 6.932], [3.021, 6.167, 8.238], [3.701, 1.619, 12.749], [8.121, 3.677, 11.548], [4.876, 8.572, 10.8], [7.6, 2.292, 12.258], [3.934, 5.446, 12.855], [10.25, 6.278, 16.191], [6.161, 5.365, 11.339], [2.45, 4.68, 6.029], [6.457, 4.384, 8.261], [3.416, 8.642, 6.493], [3.221, 0.674, 7.671], [8.149, 5.694, 9.575], [1.993, 8.897, 7.289], [6.089, 3.212, 7.209], [2.368, 8.366, 16.259], [8.752, 9.887, 7.554], [2.376, 6.126, 6.723], [6.188, 8.374, 8.044], [5.011, 3.895, 6.206], [3.895, 1.658, 10.152], [2.425, 5.231, 12.246], [4.67, 1.182, 11.5], [9.232, 0.253, 6.254], [7.787, 5.276, 11.143], [1.103, 1.706, 15.731], [0.744, 7.982, 7.815], [3.233, 3.182, 8.024], [9.786, 8.64, 7.726], [1.077, 7.526, 9.351], [7.53, 5.58, 8.048], [8.826, 3.444, 6.833], [0.48, 1.343, 7.872], [0.002, 1.269, 6.312], [3.533, 9.895, 5.462], [2.466, 5.689, 10.691], [3.462, 3.5, 6.425], [7.404, 2.807, 6.362], [4.726, 8.61, 7.426], [8.807, 0.345, 8.873], [3.287, 2.171, 5.518], [6.214, 6.082, 13.947], [3.953, 1.818, 8.573], [1.044, 1.184, 12.528], [2.821, 0.724, 6.065], [2.087, 3.63, 12.192], [9.991, 2.781, 5.905], [6.17, 1.793, 11.576], [9.069, 2.975, 8.375], [5.409, 6.104, 12.591], [6.768, 6.92, 7.626], [9.789, 1.638, 8.932], [0.836, 6.633, 6.885], [2.18, 2.227, 12.969], [7.237, 9.408, 7.38], [4.776, 10.072, 11.383], [10.45, 1.838, 10.353], [9.23, 5.59, 15.157], [3.229, 7.18, 5.812], [1.272, 0.677, 5.551], [8.607, 6.246, 12.132], [7.447, 2.253, 13.847], [6.094, 8.561, 9.674], [10.402, 7.816, 15.618], [9.051, 4.698, 20.019], [8.937, 1.09, 19.911], [10.151, 4.684, 23.592], [2.094, 4.689, 23.631], [7.662, 2.941, 21.823], [2.486, 1.199, 18.223], [0.946, 9.934, 23.212], [7.32, 0.722, 16.193], [10.188, 2.933, 21.634], [2.095, 8.183, 23.631], [9.508, 9.759, 17.648], [4.896, 4.695, 23.573], [10.251, -0.416, 19.529], [3.526, 8.188, 22.096], [10.072, 2.93, 19.395], [2.428, 4.922, 18.104], [4.124, 8.223, 19.91], [4.897, 1.195, 23.574], [1.607, 6.893, 18.936], [10.188, 6.435, 21.635], [4.937, 6.44, 21.614], [9.463, 6.505, 17.671], [8.817, 2.816, 17.934], [8.779, 4.691, 22.119], [0.944, 1.326, 19.522], [8.778, 1.191, 22.119], [0.946, 6.436, 23.213], [7.664, 6.443, 21.823], [6.187, -0.557, 23.206], [4.896, 8.193, 23.57], [2.971, 8.199, 18.098], [0.948, 2.935, 23.214], [2.408, 9.935, 21.813], [4.936, 2.938, 21.618], [6.019, 2.697, 17.622], [1.412, 9.602, 18.388], [7.394, 7.891, 16.096], [6.188, 2.942, 23.206], [6.862, 9.801, 18.545], [8.291, 9.055, 13.502], [7.336, 4.693, 23.636], [3.688, 1.207, 19.948], [2.41, 2.938, 21.816], [10.151, 8.192, 23.591], [7.958, 8.248, 17.833], [6.208, 1.383, 19.76], [2.098, 1.185, 23.631], [6.774, 7.085, 18.872], [6.188, 6.443, 23.203], [6.175, 4.578, 19.564], [0.887, 4.468, 19.235], [5.167, 6.252, 19.545], [0.68, 9.467, 16.375], [1.814, 2.554, 14.53], [3.528, 1.188, 22.099], [7.339, 1.194, 23.641], [7.66, -0.555, 21.824], [5.018, 3.008, 19.37], [7.336, 8.194, 23.637], [3.526, 4.69, 22.099], [5.18, -0.355, 19.56], [2.408, 6.438, 21.812], [8.778, 8.194, 22.117], [9.348, 8.183, 19.885], [1.188, 5.544, 16.504], [3.609, 4.747, 19.936], [4.935, -0.559, 21.618], [10.156, 1.185, 23.587], [10.186, 9.932, 21.632], [10.284, 6.274, 19.551], [7.451, 1.361, 18.027], [2.574, 6.658, 14.865], [8.289, 0.303, 14.507], [7.626, 4.766, 17.788], [0.944, 2.474, 17.133], [7.964, 7.141, 14.262], [9.994, 4.67, 13.28], [3.935, -0.406, 18.003], [0.076, 7.604, 11.898], [8.098, 9.259, 11.278], [10.394, 0.667, 15.247], [5.852, 2.367, 15.414], [3.355, 3.059, 17.992], [3.948, 6.35, 17.826], [10.328, 9.701, 11.203]]}, "run_times": ["melt and quench of 2 cells with the learned potential PET-MAD, 64 runs (158 atoms): 2,750 to 7,012 s each on 4 vCPUs (AMD EPYC, Intel Xeon).", "r²SCAN relaxation, 126 runs (158 atoms): 117 to 786 s each on 16 vCPUs (AMD EPYC, Intel Xeon).", "HSE06 single point, 4 runs (158 atoms): 365 to 646 s each on 16 vCPUs (AMD EPYC)."]}